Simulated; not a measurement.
{"material": "amorphous SiO₂/largely crystalline HfO₂ with an oxide layer of 50% Hg and 50% Sc", "family": "dipole layers between amorphous silica and largely crystalline hafnia", "design": {"dopant": "Sc", "codopant": "Hg", "share": 50}, "added_cations_1e14_per_cm2": {"Hg": 3.63, "Sc": 3.63}, "method": "Learned potentials made this structure. NEP89 quenched the two films, and PET-MAD relaxed them, and then, with every mass set to 25 u, melted the middle of the stack at 5000 K, held it at 3200 K for 4.5 ps, cooled it to 1400 K in 9 ps and then to 100 K, and relaxed it. r²SCAN at 500 eV (PAW, Γ point, dipole correction) then relaxed it for up to 12 steps, towards 0.12 eV/Å. Atoms tagged 0 stayed where the potentials put them, and those tagged 2 moved as one body. The undoped stacks' and crystalline oxides' values were calculated beforehand in the DFT code, with the same PAW files. A threshold shift is the vacuum step of a blank, which is the same stack with a layer of HfO₂, less this stack's.", "check_against_measurements": "This method missed its check: for six elements, differences between mean shifts were 0.32 V off, where 0.25 was allowed and predicting no change gives 0.44. That supports a large change's direction, and not its size. The other quantities are unchecked. No measured shift was compared for Hg. Measured with Sc alone, in other stacks: −0.05 V for a whole film of its oxide, with fixed charge taken out (Adachi et al., ECS Transactions 11(4), 157, 2007).", "limits": "There is no silicon channel, gate metal or fixed charge, and the layer was put at the interface by hand. The potentials have no explicit long-range electrostatics. PET-MAD's energies favour large dipoles more than r²SCAN's do, so it probably exaggerates differences between layers. The slab's free faces can set its gap. The melt's height is fixed by an assumed volume for each oxide, which the added thickness mostly repeats.", "note": "This is one small glass. Its step scatters from glass to glass by 0.6 to 1.2 V, depending on the layer, so only the mean of many is a prediction. A state's shares are as the DFT code divides it among the atoms, and another division would give other shares.", "zero_of_the_shifts": "The blank only adds HfO₂ to HfO₂, which should shift nothing, yet its vacuum step lies 0.26 ± 0.05 V from that of the stack with no layer, for an unknown cause. So the zero of these shifts is unsure by about that much, and those from the blank were mostly more negative than the measured ones.", "r2SCAN": {"vacuum_step_hafnia_less_silica_eV": 0.089, "slab_gap_eV": 0.583, "highest_filled_state_shares": {"Si": 0.0, "O": 0.95, "Hf": 0.04, "Hg": 0.0, "Sc": 0.0}, "lowest_empty_state_shares": {"Si": 0.01, "O": 0.55, "Hf": 0.01, "Hg": 0.41, "Sc": 0.02}, "threshold_shift_V": -1.867, "largest_force_left_eV_per_angstrom": 0.198, "dopants": {"Hg": {"effective_coordination_number": 2.1, "oxygen_bond_angstrom": 2.142, "share_of_its_oxygens_on_Si": 0.25, "share_of_its_oxygens_on_Hf": 0.62}, "Sc": {"effective_coordination_number": 5.19, "oxygen_bond_angstrom": 2.093, "share_of_its_oxygens_on_Si": 0.15, "share_of_its_oxygens_on_Hf": 0.8}}, "Si_O_Si_bridges": 45, "oxygens_on_one_Si": 6, "O_O_bonds": 0}, "structure_from_the_learned_potentials": {"cell_angstrom": [10.5, 10.5, 29.0], "elements": "Si O O Si O O O O O O O O O O Si O O O O Si O Si O Si O O O Si O O Si O Si Si O O O O O Si O O Si Si Si Si Si O O O O O O Si Si O O O Si Si Si Si O O O O O O Si Si O O O O O Hf O O Hf Hf O O O Hf Hf O Hf O Hf O O Hf O O O O O O O O O O Hf Hf O Hf O Hf Hf Hf O O Hf O O O O O O O O Hf O O O O O O Hf O O Hf O Hf Hf O Hf O Hf Hf Hf O O O O O O O O O Hg O Hg O Sc Sc O Hg O Hg Sc Sc", "tags": "011000001100101101111111010100100110011011101011111001101100001100000110122221121212221222111222221221211121111121112211121121211222111122212122111111111111111111", "positions_angstrom": [[5.218, 5.362, 8.062], [9.291, 7.758, 12.271], [8.656, 3.602, 9.504], [4.324, 3.213, 6.173], [1.137, 1.319, 5.989], [6.629, 0.207, 6.191], [0.399, 10.289, 8.143], [4.559, 6.758, 7.503], [2.531, 3.312, 10.289], [2.51, 10.4, 12.568], [2.836, 3.386, 5.531], [2.194, 7.564, 6.719], [0.587, 8.069, 10.158], [7.838, 1.337, 8.309], [1.912, 2.191, 9.32], [8.962, 6.267, 10.057], [4.456, 1.588, 6.302], [8.948, 8.97, 9.813], [4.934, 4.35, 11.846], [10.068, 1.591, 11.346], [5.406, 5.522, 9.629], [3.961, 10.214, 9.315], [2.844, 0.882, 9.248], [5.425, 2.83, 11.801], [0.028, 6.51, 5.57], [1.501, 2.159, 13.461], [10.154, 7.907, 7.724], [9.535, 7.656, 10.723], [5.563, 3.87, 5.297], [4.366, 4.037, 7.596], [0.588, 3.485, 13.21], [4.326, 9.26, 6.35], [7.028, 4.199, 5.999], [9.531, 4.988, 9.231], [3.985, 1.737, 15.104], [3.38, 8.829, 8.715], [7.637, 2.713, 6.207], [4.446, 9.928, 10.829], [4.161, 1.829, 11.664], [1.472, 2.885, 6.267], [5.1, 7.018, 11.819], [5.028, 0.078, 13.378], [5.358, 1.403, 14.364], [0.607, 7.782, 6.401], [1.838, 4.69, 10.786], [0.201, 0.11, 6.522], [1.267, 0.542, 13.412], [2.992, 5.811, 10.693], [9.918, 2.97, 12.173], [6.033, 2.464, 13.277], [7.486, 10.329, 17.63], [1.792, 2.91, 7.859], [9.182, 0.542, 6.21], [4.602, 5.73, 11.038], [7.802, 2.222, 9.698], [9.522, 5.233, 7.62], [6.414, 2.543, 10.492], [0.506, 1.744, 10.039], [10.381, 8.952, 8.956], [7.81, 1.194, 6.707], [5.103, 0.162, 6.743], [3.623, 8.076, 7.289], [0.554, 4.861, 9.798], [8.55, 1.204, 10.814], [5.194, 0.178, 8.351], [0.514, 9.245, 5.686], [6.644, 5.122, 7.294], [0.252, 3.848, 5.794], [9.777, 5.136, 6.033], [4.006, 0.288, 12.135], [1.393, 4.618, 12.354], [8.309, 4.967, 5.311], [0.318, 4.422, 20.054], [5.526, 8.54, 21.878], [5.527, 5.821, 21.694], [2.029, 7.076, 23.276], [2.028, 5.822, 21.694], [4.596, 10.343, 17.279], [4.84, 3.646, 18.399], [5.524, 1.82, 23.267], [7.15, 9.825, 20.13], [3.774, 0.527, 23.632], [3.595, 9.737, 20.017], [7.275, 9.658, 22.164], [0.276, 4.413, 22.182], [2.023, 3.295, 21.885], [0.259, 7.024, 17.028], [7.272, 2.967, 23.701], [9.023, 1.82, 23.27], [9.026, 3.298, 21.889], [10.017, 8.828, 17.637], [4.192, 7.117, 17.5], [7.683, 6.067, 15.018], [7.275, 8.222, 23.698], [2.019, 0.572, 21.681], [9.03, 5.826, 21.7], [9.022, 0.573, 21.681], [2.028, 8.542, 21.878], [3.38, 2.404, 18.126], [0.274, 2.967, 23.703], [5.524, 0.569, 21.68], [1.161, 1.921, 16.592], [3.776, 4.41, 22.174], [10.401, 3.357, 16.436], [9.149, 1.684, 16.0], [9.255, 5.708, 19.555], [3.777, 8.224, 23.696], [2.106, 5.368, 19.211], [7.417, 1.902, 17.146], [7.343, 5.221, 16.714], [0.591, 6.91, 19.24], [3.222, 7.072, 19.42], [5.527, 7.074, 23.277], [6.966, 8.718, 13.697], [5.477, 8.194, 18.7], [3.767, 4.364, 20.037], [7.272, 0.526, 23.637], [3.779, 5.779, 23.649], [0.141, 7.104, 15.047], [0.264, 9.508, 20.1], [0.795, 4.973, 17.435], [3.777, 9.658, 22.16], [8.131, 7.478, 19.69], [8.574, 3.699, 17.399], [7.277, 5.779, 23.654], [1.078, 10.319, 14.811], [9.027, 8.545, 21.886], [8.702, 9.186, 15.455], [3.062, 1.015, 16.809], [5.526, 3.294, 21.882], [0.284, 5.779, 23.657], [2.022, 1.82, 23.269], [6.078, 2.002, 18.748], [6.298, 6.801, 19.87], [8.875, 9.646, 19.158], [7.392, 4.94, 20.016], [0.278, 9.66, 22.162], [0.271, 0.525, 23.637], [9.029, 7.077, 23.282], [1.973, 8.776, 19.198], [7.276, 4.412, 22.179], [5.894, 5.787, 18.107], [3.774, 2.968, 23.698], [0.281, 8.223, 23.696], [6.126, 3.549, 16.653], [10.474, 0.388, 12.357], [5.334, 7.776, 15.896], [6.524, 0.961, 15.406], [0.026, 4.051, 14.585], [2.222, 7.75, 17.192], [0.827, 1.444, 19.776], [1.774, 10.299, 17.87], [2.196, 7.422, 14.24], [3.5, 5.197, 17.588], [8.777, 7.581, 14.254], [6.79, 9.443, 15.889], [9.588, 1.024, 18.601], [7.7, 9.974, 12.276], [8.893, 6.235, 17.582], [4.922, 7.424, 13.843], [10.342, 0.097, 16.463], [5.421, 10.366, 19.125]]}, "structure_after_r2SCAN": {"cell_angstrom": [10.5, 10.5, 29.0], "elements": "Si O O Si O O O O O O O O O O Si O O O O Si O Si O Si O O O Si O O Si O Si Si O O O O O Si O O Si Si Si Si Si O O O O O O Si Si O O O Si Si Si Si O O O O O O Si Si O O O O O Hf O O Hf Hf O O O Hf Hf O Hf O Hf O O Hf O O O O O O O O O O Hf Hf O Hf O Hf Hf Hf O O Hf O O O O O O O O Hf O O O O O O Hf O O Hf O Hf Hf O Hf O Hf Hf Hf O O O O O O O O O Hg O Hg O Sc Sc O Hg O Hg Sc Sc", "tags": "011000001100101101111111010100100110011011101011111001101100001100000110122221121212221222111222221221211121111121112211121121211222111122212122111111111111111111", "positions_angstrom": [[5.218, 5.362, 8.062], [9.526, 7.708, 12.255], [8.813, 3.583, 9.483], [4.324, 3.213, 6.173], [1.137, 1.319, 5.989], [6.629, 0.207, 6.191], [0.399, 10.289, 8.143], [4.559, 6.758, 7.503], [2.664, 3.352, 10.222], [2.752, 10.491, 12.574], [2.836, 3.386, 5.531], [2.194, 7.564, 6.719], [0.665, 8.07, 10.097], [7.838, 1.337, 8.309], [1.979, 2.215, 9.312], [9.052, 6.234, 10.065], [4.456, 1.588, 6.302], [8.983, 8.934, 9.847], [5.081, 4.454, 11.87], [10.162, 1.656, 11.343], [5.513, 5.526, 9.608], [3.981, 10.209, 9.32], [2.862, 0.874, 9.273], [5.62, 2.939, 11.748], [0.028, 6.51, 5.57], [1.681, 2.246, 13.374], [10.154, 7.907, 7.724], [9.656, 7.612, 10.71], [5.563, 3.87, 5.297], [4.366, 4.037, 7.596], [0.76, 3.567, 13.137], [4.326, 9.26, 6.35], [7.028, 4.199, 5.999], [9.631, 4.983, 9.212], [4.49, 1.901, 14.975], [3.38, 8.829, 8.715], [7.637, 2.713, 6.207], [4.567, 9.993, 10.807], [4.345, 1.944, 11.664], [1.472, 2.885, 6.267], [5.211, 7.142, 11.658], [5.356, 0.162, 13.267], [5.84, 1.468, 14.242], [0.607, 7.782, 6.401], [1.967, 4.738, 10.68], [0.201, 0.11, 6.522], [1.454, 0.625, 13.335], [3.122, 5.865, 10.615], [10.027, 3.022, 12.195], [6.414, 2.53, 13.105], [8.079, 10.608, 17.547], [1.792, 2.91, 7.859], [9.182, 0.542, 6.21], [4.712, 5.773, 10.994], [7.901, 2.25, 9.667], [9.522, 5.233, 7.62], [6.512, 2.665, 10.384], [0.566, 1.836, 10.023], [10.381, 8.952, 8.956], [7.81, 1.194, 6.707], [5.103, 0.162, 6.743], [3.623, 8.076, 7.289], [0.684, 4.912, 9.7], [8.648, 1.254, 10.806], [5.194, 0.178, 8.351], [0.514, 9.245, 5.686], [6.644, 5.122, 7.294], [0.252, 3.848, 5.794], [9.777, 5.136, 6.033], [4.232, 0.4, 12.114], [1.529, 4.683, 12.237], [8.309, 4.967, 5.311], [0.907, 4.622, 19.797], [6.125, 8.792, 21.627], [6.126, 6.073, 21.443], [2.628, 7.328, 23.024], [2.628, 6.074, 21.443], [5.315, 10.707, 17.152], [5.504, 3.847, 18.356], [6.123, 2.072, 23.016], [7.686, 9.919, 19.899], [4.373, 0.779, 23.381], [4.244, 9.959, 19.77], [7.874, 9.91, 21.913], [0.876, 4.665, 21.93], [2.622, 3.547, 21.634], [0.744, 7.308, 16.843], [7.872, 3.22, 23.45], [9.622, 2.072, 23.019], [9.625, 3.551, 21.638], [10.517, 9.122, 17.37], [4.661, 7.192, 17.256], [7.988, 5.86, 14.786], [7.874, 8.474, 23.447], [2.618, 0.824, 21.43], [9.629, 6.078, 21.449], [9.622, 0.825, 21.43], [2.627, 8.794, 21.626], [4.065, 2.555, 18.168], [0.873, 3.219, 23.452], [6.123, 0.821, 21.429], [1.814, 2.227, 16.488], [4.375, 4.662, 21.923], [10.946, 3.602, 16.357], [9.758, 1.881, 15.886], [9.824, 5.903, 19.313], [4.377, 8.476, 23.445], [2.652, 5.585, 19.003], [8.007, 2.06, 16.944], [7.857, 5.318, 16.596], [1.153, 7.142, 19.009], [3.873, 7.304, 19.155], [6.126, 7.326, 23.026], [7.234, 8.637, 13.538], [6.191, 8.418, 18.111], [4.34, 4.655, 19.833], [7.872, 0.778, 23.386], [4.378, 6.031, 23.398], [0.563, 7.275, 14.828], [0.898, 9.746, 19.843], [1.344, 5.238, 17.227], [4.376, 9.911, 21.909], [8.756, 7.716, 19.379], [9.135, 3.863, 17.319], [7.876, 6.031, 23.403], [1.265, 10.392, 14.714], [9.626, 8.797, 21.635], [8.55, 8.652, 15.589], [3.708, 1.309, 16.757], [6.126, 3.546, 21.631], [0.883, 6.032, 23.406], [2.622, 2.072, 23.017], [6.769, 2.262, 18.692], [6.888, 7.162, 19.573], [9.476, 9.855, 18.989], [7.928, 5.253, 19.734], [0.877, 9.912, 21.911], [0.87, 0.778, 23.386], [9.628, 7.329, 23.031], [2.608, 9.014, 19.003], [7.875, 4.665, 21.928], [6.389, 5.974, 17.898], [4.373, 3.22, 23.447], [0.88, 8.475, 23.445], [6.66, 3.654, 16.538], [10.665, 0.441, 12.286], [5.385, 8.07, 15.531], [7.042, 1.01, 15.219], [0.335, 4.256, 14.503], [2.729, 7.902, 16.974], [1.357, 1.796, 19.744], [2.437, 10.465, 17.605], [2.506, 7.403, 14.046], [4.017, 5.306, 17.379], [9.0, 7.427, 14.19], [6.899, 9.534, 16.233], [10.257, 1.254, 18.455], [7.864, 9.937, 12.104], [9.45, 6.394, 17.319], [5.223, 7.681, 13.58], [11.1, 0.471, 16.533], [6.06, 10.805, 19.087]]}, "run_times": ["melt and quench of 2 cells with the learned potential PET-MAD, 64 runs (162 atoms): 2,800 to 8,957 s each on 4 vCPUs (AMD EPYC, Intel Xeon).", "r²SCAN relaxation, 122 runs (162 atoms): 133 to 1,452 s each on 16 vCPUs (AMD EPYC, Intel Xeon).", "HSE06 single point, 2 runs (162 atoms): 422 to 810 s each on 16 vCPUs (AMD EPYC, Intel Xeon)."]}